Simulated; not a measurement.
{"formula": "ScTi5Ru6", "space_group": "Immm", "property": "orbital make-up of the electronic states", "method": {"name": "r²SCAN, with Löwdin's projections of the states", "program": "our DFT code", "known_error": "In our tests on 61 crystals, our DFT code and VASP agreed within 0.05 eV on a centre and 1 point on a share nine times in ten, but another choice of orbitals often changes a share by 10 to 60% of itself, and typically moves a centre by 0.1 eV, or by 0.3 for an early metal's d and 0.7 for a metal's p."}, "notes": ["Our DFT code projects the states on free atoms' orbitals, made orthogonal by Löwdin's method, and our own script averages over energy, so counts and shares are approximate.", "A shell's centre is the mean energy of the middle 80% of its filled states, over all its element's atoms, and its marks are the means around their 10% and 90% points. Its count includes its share of the bonds, so a formally empty shell has one too.", "Energies are from the Fermi level, and states are counted down to −12 eV, or −17 for Sc 3d and Ti 3d. A shell may have gaps between its marks, so its centre is a mean and needn't be a level. Weight in a distant band can pull a mark far out, and the centre too.", "Densities of states are of both spins, and are converged to about 5%, except beside narrow peaks and in dips. Those at the Fermi level are averaged over about 0.1 eV, so beside a steep edge they take in its tail.", "The rest of the states lies in shells that aren't named, such as most elements' outer s, or in no orbital, as between the atoms. Most metals' empty p shells aren't projected on, so their neighbours' counts and shares take in part of that weight.", "The d shell of Sc is wide enough to take in part of the neighbours' states, so its weight in the filled states and at the Fermi level can be too high."], "structure": {"cell": {"a": 4.365, "b": 6.176, "c": 13.092}, "sites": [["Sc", "2a", 0, 0, 0], ["Ti", "2d", 0.5, 0, 0.5], ["Ti", "4i", 0, 0, 0.3338], ["Ti", "4j", 0.5, 0, 0.1679], ["Ru", "4h", 0, 0.243, 0.5], ["Ru", "8l", 0, 0.2534, 0.1694]], "relaxed_in": "r²SCAN", "starting_structure": "a calculated one from the Alexandria database"}, "values": {"filled_shells": {"Sc 3d": {"electrons_per_atom": 1.9, "centre_eV": -2.42, "lower_mark_eV": -4.2, "upper_mark_eV": -0.8}, "Ti 3d": {"electrons_per_atom": 2.7, "centre_eV": -2.47, "lower_mark_eV": -4.2, "upper_mark_eV": -0.8}, "Ru 4d": {"electrons_per_atom": 7.4, "centre_eV": -2.67, "lower_mark_eV": -4.2, "upper_mark_eV": -1.2}}, "states_at_the_fermi_level_per_eV_per_atom": 0.23, "mean_states_per_eV_per_atom_in_ranges_from_the_fermi_level": {"−1.5 to 0 eV": 0.74, "−0.3 to 0 eV": 0.26, "0 to 0.3 eV": 0.24, "0 to 1.5 eV": 0.83}, "shares_at_the_fermi_level_percent": {"Ti 3d": 41, "Ru 4d": 23, "Sc 3d": 4, "the rest": 33}, "states_at_the_fermi_level_per_eV_per_atom_of_its_element": {"Sc 3d": 0.12, "Ti 3d": 0.23, "Ru 4d": 0.11}}, "ground_state": {"method": "r²SCAN", "program": "our DFT code", "energy_above_hull_meV_per_atom": 4, "magnetic_order": "none"}, "notes_on_the_results": {"notes": ["Within 1.5 eV of the Fermi level the density of states, per eV and atom and averaged over about 0.1 eV, is highest (2.29) at +1.30 eV. Within 1.5 eV of the Fermi level it is lowest (0.15) at +0.35 eV."]}, "run_times": {"this_property": ["Our DFT code, r²SCAN single point with density of states (12 atoms, 9×9×9 k-mesh, 16×16×16 k-mesh for the density of states): 63 s on 16 vCPUs (AMD EPYC)."]}}